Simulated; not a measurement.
{"formula": "Ca(N3)2", "space_group": "Fddd", "property": "point defect", "of": {"defect": "O on N's site", "site": ["N", "32h", 0.0261, 0.3065, 0.9986]}, "method": {"name": "DD-RSH-CAM supercell at one k-point, with the atoms held where r²SCAN left them after a search in PBEsol, and corrected for its size", "program": "VASP 6.6.1, with our DFT code for the band gap and the permittivities, and pydefect 0.10.1 for the correction", "known_error": "Seventeen donors' levels were 0.19 eV from measured ones on average, but the six deeper than 0.1 eV were 0.4 off and the worst 1.7."}, "notes": ["Only the nearest neighbours are listed, so longer bonds may be left out.", "The remaining notes are on the crystal's structure and ground state.", "r²SCAN makes azides too stable beside N₂. So an azide can seem stable though the real one would release energy by giving off N₂.", "The gap in r²SCAN is typically 20 to 30% too narrow, by our tests."], "caution": "Some of these results are doubtful; see the notes after them.", "structure": {"origin_choice": 2, "cell": {"a": 5.909, "b": 11.049, "c": 11.28}, "sites": [["Ca", "8a", 0.125, 0.125, 0.125], ["N", "16g", 0.125, 0.125, 0.4994], ["N", "32h", 0.0261, 0.3065, 0.9986]], "relaxed_in": "r²SCAN", "starting_structure": "a calculated one from the Materials Project"}, "values": {"host_band_gap_eV": 6.55, "stable_charges": [1, 0, -1, -2], "transition_levels": [{"charges": "+1/0", "above_valence_band_eV": 2.82, "below_conduction_band_eV": 3.73}, {"charges": "0/-1", "above_valence_band_eV": 4.07, "below_conduction_band_eV": 2.48}, {"charges": "-1/-2", "above_valence_band_eV": 6.18, "below_conduction_band_eV": 0.36}]}, "ground_state": {"method": "r²SCAN", "program": "our DFT code", "energy_above_hull_meV_per_atom": 86, "magnetic_order": "none"}, "notes_on_the_results": {"notes": ["Charges from +1 to −3 were calculated, in a supercell of 56 atoms whose images lie 9.9 Å apart. There, at one mean-value k-point, away from Γ, VASP relaxed 18 defect structures with PBEsol, and then, with r²SCAN, the best at each charge that the defect held. A relaxation stops, often at its first step in the second functional, once it is predicted to gain under 4 meV more in the first or 8 meV in the second, and that gain is counted. One that runs out of steps may have up to 50 meV left. The size correction (after Kumagai and Oba) uses a static permittivity of 5.1 to 9.6 by axis. Of two sites it is on the one that is lowest at a charge of +1, by 4.43 eV in PBEsol. Its other charges were started only there, and on another site its levels may differ.", "VASP then ran DD-RSH-CAM on five of the defect's structures and on the perfect cell, with the atoms held. Those are the states that were stable in r²SCAN or might become so, and the hybrid hasn't tested any other charge. The valence-band top is the perfect cell's highest level, moved by r²SCAN's step from its k-point to the true top, and the gap of 6.5 eV is DD-RSH-CAM's by our DFT code. DD-RSH-CAM's share of exact exchange falls from 100% at short range to 33% at long range, which is the inverse of the crystal's electronic permittivity, and is half way between at 0.3 Å.", "As the Fermi level rises through the gap, the defect's charge goes from +1 to 0, then −1, then −2. (+1/0) lies 2.82 eV above the valence-band top and 3.73 eV below the conduction-band bottom. (0/−1) lies 4.07 eV above the valence-band top and 2.48 eV below the conduction-band bottom. (−1/−2) lies 6.18 eV above the valence-band top and 0.36 eV below the conduction-band bottom.", "Counting from the valence-band top, the study from r²SCAN's energies, in HSE06's gap of 4.8 eV, has (+1/0) at 1.79 eV; (0/−1) at 2.55 eV. That puts (+1/0) 2.97 eV and (0/−1) 2.21 eV below HSE06's conduction-band bottom.", "At a charge of +1, it has 1 N at 1.19 Å, where N had 1 N at 1.17 Å. At a charge of 0, with one unpaired electron and 96% of the atoms' spin on two N and one O, it has 1 N at 1.31 Å, where N had 1 N at 1.17 Å. At a charge of −1, it has 1 N at 2.03 Å and 2 Ca at 2.11 to 2.14 Å, where N had 1 N at 1.17 Å, and lies 0.4 Å off the site, and one N atom has moved 0.7 Å off its site. At a charge of −2, with one unpaired electron and 85% of the atoms' spin on two N, it has 2 Ca at 2.03 Å and 1 N at 2.43 Å, where N had 1 N at 1.17 Å, and lies 0.8 Å off the site, and one N atom has moved 0.9 Å off its site.", "At a charge of −1, DD-RSH-CAM leaves a force of 2.6 eV/Å, net of any in the perfect cell, on an atom, so that state might gain up to some tenths of an eV by relaxing.", "In the study in r²SCAN, the last electron at a charge of −2 is bound hardly more deeply, if at all, than one that traps itself in the perfect crystal, which gains 0.86 eV with its self-interaction avoided. So it may belong or pass to the host, and that charge may not be stable.", "The remaining notes are on the crystal's structure and ground state.", "Learned potentials relaxed some other structures of this formula and put them higher, and DFT didn't calculate them, so one may still be lower."]}, "run_times": {"this_property": ["Our DFT code, r²SCAN DFPT permittivity and Born charges with their ground state (14 atoms, 45 k-points, further k-points of its own for the field's response): 9 s on 16 vCPUs (AMD EPYC).", "Our DFT code, RPA@r²SCAN dielectric matrix at one q-point with its ground state (14 atoms, 3 k-points, 768 empty bands, 150 eV screening cutoff): 9 s on 16 vCPUs (AMD EPYC).", "Our DFT code, DD-RSH-CAM single point (14 atoms, 45 k-points): 27 s on 16 vCPUs (AMD EPYC).", "Our DFT code, DD-RSH-CAM's screened stand-in single point with band energies (14 atoms, 45 k-points, bands at 4 k-points): 52 s on 16 vCPUs (AMD EPYC).", "Our DFT code, r²SCAN single point (14 atoms, 45 k-points): 6 s on 4 vCPUs (Intel Xeon Platinum 8259CL).", "Our DFT code, HSE06 single point with band energies (14 atoms, 45 k-points, bands at 4 k-points): 38 s on 16 vCPUs (AMD EPYC).", "Our DFT code, r²SCAN single point with band energies (14 atoms, 5×5×5 k-mesh, bands at 4 k-points): 9 s on 4 vCPUs (AMD EPYC).", "Our DFT code, r²SCAN DFPT Γ-point phonons, permittivity and Born charges with their ground state (14 atoms, 45 k-points, further k-points of its own for the field's response): 15 s on 16 vCPUs (AMD EPYC).", "pydefect, finite-size charge corrections, 24 runs: 2 to 3 s each on 4 vCPUs (AMD EPYC), summing to 60 s.", "Its runs, timed or not, include those on the perfect crystal, and the semilocal search for the defect's structures."]}}